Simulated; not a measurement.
{"film": "organosilicate glass (SiCOH) with one methyl group to three Si", "guest": "Hf", "method": "Plane-wave PAW DFT in our DFT code, at Γ, in fixed periodic cells with one added atom of the guest. Many starts were proposed by a learned potential, and r²SCAN found every structure here, with a cutoff of 330 eV, coarse grids and a held total spin. Energies are single points at those structures, with a free spin and the program's search for lower electronic states, in r²SCAN, r²SCAN+rVV10 and PBEsol at 570 eV, and in HSE06 and DD-PBE0 at 510 eV. (The cutoffs are smooth, and the program's warnings quote their upper ends, 10% higher.) Another method may prefer another site, spin or path than r²SCAN's. DD-PBE0 is PBE0 with 1/ε∞ of exact exchange, here 0.48. A full shell with a wide gap was tested for a magnetic state only in r²SCAN. There is no spin–orbit coupling, and no thermal or zero-point term. A cell's highest filled and lowest empty Kohn–Sham levels are given where they lie at the guest, shifted for its images, which can put them outside the gap.", "cells": "The film is modelled by 5 periodic cells, with no surface, which were chosen from 12 for a low energy and a wide gap. Each was built from chosen groups, with no dangling bond, by Wooten, Winer and Weaire's bond switching on our own rough springs, at a chosen 1.72 g/cm³, so its chemistry is assumed, and a deposited film has more defects. The learned potential PET-MAD-S 1.6 then relaxed each, with or without a brief anneal, and kept whichever of 60 or more local disturbances lowered it, and r²SCAN+rVV10 relaxed it to zero stress. This record uses 3 of them.", "check_against_measurements": "We found no measured energy of solution or charge level to check these against. Ten ions' bonds in silica, two silicate glasses and As₂Se₃ were a mean of 3.7% from those in X-ray absorption, and mostly too long, which missed our mark of 3%. The measured ions have compensating charges nearby, which these lack, and six are in a glass of another composition.", "known_errors": "Cells scatter by a median 0.14 eV, and in 10 trials another seed's first search moved the stablest energy by a mean of 0.15 eV (each about 6% of a typical one), and at worst by 0.65 eV. In cells four times as large, 9 energies at charge +1 moved by a mean of 0.02 eV (about 1%), 16 at +2 by 0.10 eV (2%), and 10 at higher charges by 0.25 eV (5%), and at worst by 0.53 eV. About a tenth of charged sites have a potential that is centred away from the guest, and can be further off. VASP's r²SCAN, at the same structures, differed from 21 energies of solution by a mean of 0.04 eV (1.5%). A search twice as hard found a site over 0.1 eV lower for 16 of 81 charges, and ended that much higher for 3. Real films have rarer and deeper sites, and other defects, than a few small cells do, and their density may differ.", "film_alone": {"atoms_in_a_cell": {"Si": 30, "C": 10, "O": 55, "H": 30}, "density_g_per_cm3": 1.79, "r²SCAN_permittivity_at_Γ_as_a_median_of_three_cells": {"static": 3.27, "optical": 2.07}, "gap_at_Γ_eV": {"r²SCAN": 6.36, "r²SCAN+rVV10": 6.22, "PBEsol": 5.68, "HSE06": 7.25, "DD-PBE0": 10.12}}, "definitions": "An energy of solution is that of moving one atom from its own crystal (hcp Hf, relaxed in each semilocal method on a dense mesh), or from the vacuum, to the lowest site found in a cell. Any electrons go to or from the middle of that method's gap. A real contact sets another Fermi level, and each eV higher adds the charge × 1 eV, so a negative energy needn't mean that the metal dissolves. A charge is the whole cell's, and needn't be the guest's oxidation state. Its images are corrected by Kumagai and Oba's scheme. Charges from 0 to +2 were tried. A learned potential relaxed over 100 starts in a cell, in its voids and its bonds, and at each charge r²SCAN relaxed the lowest few and some others. The guest replaces no atom, so a slow reaction with the film could end lower. A charge has values only if r²SCAN leaves no loose electron, hole or spin in the film in at least half of the cells, though the film's own bonds may take up or give a pair of electrons. A level under 0 or over the gap lies in a band. Two of the film's atoms count as bonded up to 0.33 Å over their covalent radii's sum, unless both are Si, Ge, B or P and they share two or more N, O or C neighbours. A bond is listed as broken or made only if their distance also changes by over 0.5 Å, and a metal's contacts with metals, Si or Ge aren't listed.", "stablest_charge_at_mid-gap": {"r²SCAN": "+1", "r²SCAN+rVV10": "+1", "PBEsol": "+1", "HSE06": "+1", "DD-PBE0": "+1"}, "its_mean_energy_of_solution_eV": {"from_its_crystal": {"r²SCAN": 1.64, "r²SCAN+rVV10": 1.53, "PBEsol": 1.78}, "from_the_free_atom": {"r²SCAN": -4.72, "r²SCAN+rVV10": -5.15, "PBEsol": -5.28, "HSE06": -4.59, "DD-PBE0": -4.69}}, "references'_moments_μB": {"the_free_atom": 2.0}, "mean_charge_levels_over_the_valence_edge_eV": {"r²SCAN": {"+2/+1": 2.37, "+1/0": 3.6}, "r²SCAN+rVV10": {"+2/+1": 2.39, "+1/0": 3.61}, "PBEsol": {"+2/+1": 2.2, "+1/0": 3.23}, "HSE06": {"+2/+1": 3.15, "+1/0": 4.3}, "DD-PBE0": {"+2/+1": 4.91, "+1/0": 6.2}}, "methods_agree_on": {"the_stablest_charge": true, "the_sign_from_its_crystal": true, "the_sign_from_the_free_atom": true}, "by_charge": {"0": {"mean_from_its_crystal_eV": {"r²SCAN": 2.06, "r²SCAN+rVV10": 2.03, "PBEsol": 2.16}, "mean_from_the_free_atom_eV": {"r²SCAN": -4.3, "r²SCAN+rVV10": -4.66, "PBEsol": -4.9, "HSE06": -3.92, "DD-PBE0": -3.55}, "r²SCAN_lowest_sites": {"cell 1": {"from_its_crystal_eV": 2.06, "film's_bonds_changed": {"broken": {"Si–O": 2}}, "neighbours_Å": "O 1.94, O 1.94, O 2.35, O 2.47, Si 2.53", "guest's_Bader_charge_e": 2.03, "cell's_moment_μB": 0, "highest_filled_level": {"over_the_film's_valence_edge_eV": 4.55, "share_on_the_guest": 0.3}, "lowest_empty_level": {"over_the_film's_valence_edge_eV": 6.06, "share_on_the_guest": 0.32}, "atoms_within_3.6_Å_of_the_guest_xyz": "O -1.32 1.39 0.28; O 1.44 1.04 -0.79; O 1.51 -0.97 1.51; O 1.47 -1.83 -0.76; Si -1.31 -1.37 -1.67; Si 2.21 -2.19 0.63; Si -1.81 2.72 -0.48; Si 2.19 1.64 -2.06; Si 2.13 -0.03 2.72; O -0.27 -2.35 -2.64"}, "cell 2": {"from_its_crystal_eV": 2.01, "film's_bonds_changed": {"broken": {"Si–O": 4}, "made": {"Si–Si": 1}}, "neighbours_Å": "O 1.95, O 1.96, O 1.96, O 1.99, O 2.44", "guest's_Bader_charge_e": 2.68, "cell's_moment_μB": 0, "highest_filled_level": {"over_the_film's_valence_edge_eV": 2.89, "share_on_the_guest": 0.02}, "lowest_empty_level": {"over_the_film's_valence_edge_eV": 5.77, "share_on_the_guest": 0.08}, "atoms_within_3.6_Å_of_the_guest_xyz": "O 0.55 0.66 -1.75; O 1.76 -0.82 0.22; O -0.04 1.45 1.32; O -1.67 -0.83 -0.72; O -0.58 -1.36 1.94; Si -1.47 1.92 1.92; Si 2.50 -1.37 -1.18; O -2.26 2.39 0.58; O -2.27 0.59 2.43; O 0.42 -3.35 0.62; Si -2.06 -0.98 2.62; Si 0.47 1.43 -3.17; Si -2.84 -1.00 -1.81; Si 0.21 -2.81 2.11"}, "cell 3": {"from_its_crystal_eV": 2.1, "film's_bonds_changed": {"broken": {"Si–O": 3}}, "neighbours_Å": "O 1.95, O 1.96, O 1.97, O 2.19", "guest's_Bader_charge_e": 2.45, "cell's_moment_μB": 0.0, "guest's_Hirshfeld_moment_μB": 0.01, "highest_filled_level": {"over_the_film's_valence_edge_eV": 3.14, "share_on_the_guest": 0.18}, "lowest_empty_level": {"over_the_film's_valence_edge_eV": 4.75, "share_on_the_guest": 0.09}, "atoms_within_3.6_Å_of_the_guest_xyz": "O -0.26 1.73 0.87; O -0.94 0.42 -1.67; O -1.20 -1.20 1.00; O 1.65 -0.52 1.34; Si 2.61 -0.74 -0.11; O -0.21 -3.00 -0.48; H 1.58 2.61 -0.42; Si -1.58 -2.63 0.37; Si -1.60 2.17 1.65; O -2.90 1.32 1.13; Si -1.86 1.54 -2.36; Si 1.67 -0.66 3.00; O 0.22 -0.17 3.51; H 3.11 1.76 -0.10"}}}, "+1": {"mean_from_its_crystal_eV": {"r²SCAN": 1.64, "r²SCAN+rVV10": 1.53, "PBEsol": 1.78}, "mean_from_the_free_atom_eV": {"r²SCAN": -4.72, "r²SCAN+rVV10": -5.15, "PBEsol": -5.28, "HSE06": -4.59, "DD-PBE0": -4.69}, "r²SCAN_lowest_sites": {"cell 1": {"from_its_crystal_eV": 1.21, "charge_correction_in_that_eV": 0.51, "film's_bonds_changed": {"broken": {"Si–O": 2}}, "neighbours_Å": "O 1.89, O 1.92, O 2.25, O 2.36, Si 2.62", "guest's_Bader_charge_e": 2.34, "cell's_moment_μB": 1.0, "guest's_Hirshfeld_moment_μB": 0.29, "highest_filled_level": {"over_the_film's_valence_edge_eV": 2.12, "share_on_the_guest": 0.23}, "lowest_empty_level": {"over_the_film's_valence_edge_eV": 3.57, "share_on_the_guest": 0.32}, "atoms_within_3.6_Å_of_the_guest_xyz": "O 1.33 1.02 -0.87; O -1.33 1.35 0.27; O 1.43 -0.86 1.51; O 1.31 -1.84 -0.68; Si -1.30 -1.26 -1.88; Si 2.14 -2.14 0.69; Si -1.86 2.72 -0.45; Si 2.15 1.67 -2.09; Si 2.05 0.07 2.76; O -0.27 -2.30 -2.68"}, "cell 2": {"from_its_crystal_eV": 1.87, "charge_correction_in_that_eV": 0.48, "film's_bonds_changed": {"broken": {"Si–O": 1}}, "neighbours_Å": "O 1.90, O 2.26, O 2.29, O 2.39, O 2.68, Si 2.74", "guest's_Bader_charge_e": 1.96, "cell's_moment_μB": 1.0, "guest's_Hirshfeld_moment_μB": 0.73, "highest_filled_level": {"over_the_film's_valence_edge_eV": 2.93, "share_on_the_guest": 0.65}, "lowest_empty_level": {"over_the_film's_valence_edge_eV": 4.86, "share_on_the_guest": 0.5}, "atoms_within_3.6_Å_of_the_guest_xyz": "O -0.45 1.79 0.46; O -1.60 -1.54 0.44; O 1.53 0.27 -1.69; O 1.18 -1.95 -0.73; O -1.42 -1.00 -2.05; Si 0.39 -0.51 2.66; Si -2.58 -1.33 -0.92; Si 2.43 -1.14 -1.48; Si -1.14 -2.73 1.61; Si 1.15 1.23 -3.02; O -0.48 -1.93 2.84; Si -0.56 3.16 1.33"}, "cell 3": {"from_its_crystal_eV": 1.83, "charge_correction_in_that_eV": 0.52, "film's_bonds_changed": {"broken": {"Si–O": 2}}, "neighbours_Å": "O 1.92, O 1.94, O 2.09, O 2.14, O 2.25", "guest's_Bader_charge_e": 2.61, "cell's_moment_μB": 1.0, "guest's_Hirshfeld_moment_μB": 0.2, "highest_filled_level": {"over_the_film's_valence_edge_eV": 2.35, "share_on_the_guest": 0.13}, "lowest_empty_level": {"over_the_film's_valence_edge_eV": 3.92, "share_on_the_guest": 0.28}, "atoms_within_3.6_Å_of_the_guest_xyz": "O -1.47 -0.99 0.75; O 0.97 -1.00 -1.34; O 0.38 2.04 0.27; O -0.83 1.01 -1.69; O 1.56 -0.42 1.56; Si -1.16 2.47 -0.69; O 0.27 -2.68 1.61; Si -1.34 -2.43 1.48; Si 1.63 -0.66 -2.80; Si 2.95 0.54 1.46; Si -1.06 0.35 -3.22; Si 1.55 -1.98 2.32; O 3.42 0.37 -0.05; H -1.69 -1.89 -2.44; Si 1.58 3.10 0.79"}}}, "+2": {"mean_from_its_crystal_eV": {"r²SCAN": 2.45, "r²SCAN+rVV10": 2.26, "PBEsol": 2.43}, "mean_from_the_free_atom_eV": {"r²SCAN": -3.91, "r²SCAN+rVV10": -4.43, "PBEsol": -4.63, "HSE06": -4.12, "DD-PBE0": -4.54}, "r²SCAN_lowest_sites": {"cell 1": {"from_its_crystal_eV": 2.51, "charge_correction_in_that_eV": 1.89, "film's_bonds_changed": {"broken": {"Si–O": 2}}, "neighbours_Å": "O 1.89, O 1.90, O 2.12, O 2.24, O 2.37, O 2.38", "guest's_Bader_charge_e": 2.71, "cell's_moment_μB": 0, "highest_filled_level": {"over_the_film's_valence_edge_eV": -1.46, "share_on_the_guest": 0.01}, "lowest_empty_level": {"over_the_film's_valence_edge_eV": 2.69, "share_on_the_guest": 0.02}, "atoms_within_3.6_Å_of_the_guest_xyz": "O 1.71 -0.62 0.50; O -0.58 -1.43 -1.12; O -1.18 -0.65 1.64; O 0.45 1.91 -1.08; O -1.88 1.08 -0.95; O -0.02 1.50 1.84; Si -0.70 0.39 2.87; Si -1.02 2.13 -1.88; Si -1.92 -2.03 -1.85; Si 2.93 -1.44 1.26; O -3.15 -1.17 -1.09"}, "cell 2": {"from_its_crystal_eV": 2.45, "charge_correction_in_that_eV": 1.89, "film's_bonds_changed": {"broken": {"C–H": 1}}, "neighbours_Å": "H 1.78, O 2.15, O 2.21, C 2.21, O 2.26, O 2.29, O 2.78", "guest's_Bader_charge_e": 2.44, "cell's_moment_μB": 0, "highest_filled_level": {"over_the_film's_valence_edge_eV": -1.06, "share_on_the_guest": 0.18}, "lowest_empty_level": {"over_the_film's_valence_edge_eV": 2.67, "share_on_the_guest": 0.59}, "atoms_within_3.6_Å_of_the_guest_xyz": "H -0.46 -1.51 0.83; O -0.56 -0.30 -2.05; O 1.08 0.55 1.84; C 1.29 -1.65 -0.72; O 1.92 1.15 -0.29; O -1.83 0.29 1.34; O -0.93 2.52 0.71; H 2.26 -1.32 -1.09; Si 0.18 -1.91 -2.12; H 1.40 -2.51 -0.07; Si 2.20 1.66 1.26; Si -2.36 1.88 1.22; Si -2.02 -0.74 2.68; O -0.54 -0.89 3.33; Si 0.86 -0.10 3.39; O -1.11 -2.84 -1.90"}, "cell 3": {"from_its_crystal_eV": 2.4, "charge_correction_in_that_eV": 1.97, "film's_bonds_changed": {"broken": {"Si–O": 1}}, "neighbours_Å": "O 1.89, O 2.15, O 2.19, O 2.20, O 2.23, O 2.24, O 2.38", "guest's_Bader_charge_e": 2.72, "cell's_moment_μB": 0, "highest_filled_level": {"over_the_film's_valence_edge_eV": -0.81, "share_on_the_guest": 0.0}, "lowest_empty_level": {"over_the_film's_valence_edge_eV": 3.27, "share_on_the_guest": 0.59}, "atoms_within_3.6_Å_of_the_guest_xyz": "O -0.96 -0.75 -1.44; O -0.98 1.90 0.28; O 0.74 -1.53 1.39; O 0.86 1.64 -1.18; O 2.00 0.52 0.84; O 1.75 -0.54 -1.28; O -1.53 -0.71 1.68; Si 2.53 1.00 -0.87; Si -0.38 2.71 -1.09; Si 2.31 -0.94 1.58; Si -0.68 -2.12 2.07; Si -1.29 -0.67 -3.06; Si -1.50 2.55 1.75; O -0.21 2.31 2.66; H -1.27 -3.37 0.07"}}}}, "doubts": ["The cells are too small for a higher charge, which may be stabler.", "Some of these results are doubtful; see the notes after them."], "notes_on_the_results": {"doubts": ["At charge +1 in cell 1, the charge may only just stay at the guest, as it didn't in the search's first look, which can have been at another site."]}, "run_times": ["the guest's starting places, by geometry alone, 3 runs: 9 to 15 s each on 4 vCPUs (AMD EPYC 9755).", "relaxations with a learned potential, and not DFT, 18 runs (126 atoms): 4 to 26 s each on one shared H100.", "relaxations at each charge, in r²SCAN at the searches' cutoff, in our DFT code, 3 runs (126 atoms): 101 to 168 s each on one H100.", "single points in r²SCAN, then r²SCAN+rVV10, then PBEsol, with the search for lower states, in our DFT code, 12 runs (125 to 126 atoms): 50 to 841 s each on 8 vCPUs (AMD EPYC, AMD EPYC 9755, Intel Xeon).", "single points in HSE06, then DD-PBE0, with the search for lower states, in our DFT code, 3 runs (125 atoms): 14 to 23 s each on one H200.", "relaxations at each charge, in r²SCAN at the searches' cutoff, in our DFT code (126 atoms): 1,241 s on 4 vCPUs (AMD EPYC 9755).", "single points in HSE06, then DD-PBE0, with the search for lower states, in our DFT code, 9 runs (126 atoms): 30 to 70 s each on one H100.", "relaxations of the film with the guest taken out, in r²SCAN at the searches' cutoff, in our DFT code, 3 runs (125 atoms): 541 to 658 s each on 4 vCPUs (AMD EPYC 9755).", "the free atom in r²SCAN, in our DFT code (1 atoms): 132 s on 8 vCPUs (AMD EPYC).", "the free atom in r²SCAN+rVV10, in our DFT code (1 atoms): 177 s on 8 vCPUs (AMD EPYC).", "the free atom in PBEsol, in our DFT code (1 atoms): 54 s on 8 vCPUs (AMD EPYC).", "the free atom in HSE06, in our DFT code (1 atoms): 108 s on 8 vCPUs (AMD EPYC).", "the free atom in DD-PBE0, in our DFT code (1 atoms): 169 s on 8 vCPUs (AMD EPYC 9755).", "the guest's own crystal, relaxed in r²SCAN, in our DFT code (2 atoms): 23 s on 8 vCPUs (AMD EPYC).", "the guest's own crystal, relaxed in r²SCAN+rVV10, in our DFT code (2 atoms): 26 s on 8 vCPUs (AMD EPYC).", "the guest's own crystal, relaxed in PBEsol, in our DFT code (2 atoms): 13 s on 8 vCPUs (AMD EPYC)."]}